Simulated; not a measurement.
{"formula": "IrSbAs", "space_group": "P2_1/c", "property": "orbital make-up of the electronic states", "method": {"name": "r²SCAN, with Löwdin's projections of the states", "program": "our DFT code", "known_error": "In our tests on 61 crystals, our DFT code and VASP agreed within 0.05 eV on a centre and 1 point on a share nine times in ten, but another choice of orbitals often changes a share by 10 to 60% of itself, and typically moves a centre by 0.1 eV, or by 0.3 for an early metal's d and 0.7 for a metal's p."}, "notes": ["Our DFT code projects the states on free atoms' orbitals, made orthogonal by Löwdin's method, and our own script averages over energy, so counts and shares are approximate.", "A shell's centre is the mean energy of the middle 80% of its filled states, over all its element's atoms, and its marks are the means around their 10% and 90% points. Its count includes its share of the bonds, so a formally empty shell has one too.", "Energies are from the valence-band top, and states are counted down to −12 eV, or −17 for Sb 5s, Sb 5p, As 4s and As 4p. A shell may have gaps between its marks, so its centre is a mean and needn't be a level. Weight in a distant band can pull a mark far out, and the centre too.", "The shares of the highest filled and the lowest empty state are means over any states that are degenerate with them. Those within 0.3 eV can differ, since a flatter band nearby can outweigh that state.", "The rest of the states lies in shells that aren't named, such as most elements' outer s, or in no orbital, as between the atoms. Most metals' empty p shells aren't projected on, so their neighbours' counts and shares take in part of that weight.", "These states are calculated without spin–orbit coupling, which would split Ir 5d and Sb 5p."], "caution": "The crystal's structure or ground state is in some doubt; see the notes after the results.", "structure": {"cell": {"a": 6.383, "b": 6.344, "c": 6.442, "beta": 113.64}, "sites": [["Ir", "4e", 0.2153, 0.008, 0.204], ["Sb", "4e", 0.3459, 0.6276, 0.1301], ["As", "4e", 0.1524, 0.136, 0.8226]], "relaxed_in": "r²SCAN", "starting_structure": "a calculated one from the Alexandria database"}, "values": {"filled_shells": {"Ir 5d": {"electrons_per_atom": 8.0, "centre_eV": -3.09, "lower_mark_eV": -5.7, "upper_mark_eV": -1.3}, "Sb 5s": {"electrons_per_atom": 1.7, "centre_eV": -9.29, "lower_mark_eV": -11.9, "upper_mark_eV": -4.4}, "Sb 5p": {"electrons_per_atom": 3.2, "centre_eV": -3.32, "lower_mark_eV": -7.5, "upper_mark_eV": -0.7}, "As 4s": {"electrons_per_atom": 1.7, "centre_eV": -11.26, "lower_mark_eV": -12.8, "upper_mark_eV": -5.5}, "As 4p": {"electrons_per_atom": 3.4, "centre_eV": -3.7, "lower_mark_eV": -7.0, "upper_mark_eV": -0.8}}, "shares_within_0.3_eV_of_the_valence_band_top_percent": {"Sb 5p": 37, "As 4p": 36, "Ir 5d": 18, "Sb 5s": 2, "As 4s": 2, "the rest": 6}, "shares_within_0.3_eV_of_the_conduction_band_bottom_percent": {"Ir 5d": 49, "As 4p": 25, "Sb 5p": 12, "Sb 5s": 6, "As 4s": 4, "the rest": 3}, "shares_of_the_highest_filled_state_percent": {"As 4p": 43, "Sb 5p": 37, "Ir 5d": 11, "Sb 5s": 2, "As 4s": 1, "the rest": 6}, "shares_of_the_lowest_empty_state_percent": {"Ir 5d": 55, "Sb 5s": 15, "As 4s": 13, "Sb 5p": 8, "As 4p": 6, "the rest": 3}}, "ground_state": {"method": "r²SCAN", "program": "our DFT code", "energy_above_hull_meV_per_atom": 0, "magnetic_order": "none"}, "notes_on_the_results": {"notes": ["The remaining notes are on the crystal's structure and ground state.", "Without spin–orbit coupling, a narrow gap in r²SCAN of a compound of Sb, Te, Hg or Tl can be too wide as well as too narrow."]}, "run_times": {"this_property": ["Our DFT code, r²SCAN single point with density of states (12 atoms, 5×5×5 k-mesh, 900-point k-mesh for the density of states): 34 s on 16 vCPUs (AMD EPYC)."]}}